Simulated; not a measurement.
{"material": "In₀.₀₆₂₅Al₀.₉₃₇₅N/Al₀.₂₅Ga₀.₇₅N on GaN(0001)", "family": "junctions of wurtzite nitrides and oxides", "design": {"substrate": "GaN", "face": "0001", "first": "In0.0625Al0.9375N", "second": "Al0.25Ga0.75N"}, "junction": "In₀.₀₆₂₅Al₀.₉₃₇₅N/Al₀.₂₅Ga₀.₇₅N on GaN(0001)", "substrate": "GaN", "face": "0001", "method": "VASP. Each layer is strained to the substrate's lattice and relaxed in r²SCAN+rVV10. Its band edges are HSE06's, plus the shift that spin–orbit coupling gives the valence edge in r²SCAN. A superlattice of the two, relaxed in r²SCAN, lines them up. An alloy's conduction edge is the centre of its lowest unfolded valley.", "check_against_measurements": {"summary": "Against ten measured wurtzite junctions, all with GaN or ZnO as one side, changes in the barrier for holes were worse than predicting none. That comes from ScAlN on GaN, which missed a second-hand value (Jin et al., 2020, as quoted by Lonergan et al., 2026) by 0.79 eV. Our DFT code gives the same barrier within 0.01, and the cause is unchecked. Scandium was left out of these rules after that was seen. The other nine missed by 0.07 on average, where their measured barriers average only 0.11 and none is over 0.25, so they miss the bar too. Of four barriers for electrons, two came out at about half the measured value, and one at over twice it. Larger barriers are unchecked, and the gaps weren't scored.", "properties": {"barrier for electrons": {"bar": "missed, with only four measured junctions against the six needed, which were 0.18 eV off on barriers that average 0.33", "least_change_taken_as_resolved": "0.35 eV"}, "barrier for holes": {"bar": "missed, with an error in a change of 0.25 eV, or 0.09 without one junction with scandium, where predicting no change has 0.17 and the bar is half of that", "least_change_taken_as_resolved": "0.35 eV"}}, "failed": {"barrier for holes, counting one junction with scandium, which was then left out of the family": "an error in a change of 0.25 eV, against a bar of 0.09 and 0.17 for predicting no change"}}, "limits": "The atoms are at rest and the interfaces abrupt. Each layer is taken as coherent and uniform, whether or not it could be grown so. This method's gaps are mostly too small, by up to about 0.3 eV in cubic III–V compounds, 0.5 in cubic II–VI ones and 0.9 in ZnO, so it can close a narrow gap that is really open. On this polar face the layers' polarisation gives them fields. The barriers are the steps at the interfaces, without those. An alloy's small cell can split its top valence bands without any strain, which lifts its valence edge. The small cell also mixes the valleys, so the conduction edge can lie 0.3 eV above the cell's lowest level, and is then uncertain by about 0.1. The line-up is the mean over two cuts of the alloy's cell, of which the first is shown.", "definition": "A barrier is the step in energy that a carrier meets in passing from the first layer into the second, as the mean of the superlattice's two interfaces. For electrons it is the second layer's conduction edge less the first's, and for holes the first layer's valence edge less the second's.", "barriers_eV": {"HSE06": {"electrons": -0.711, "holes": -0.323}, "HSE06 with spin–orbit coupling": {"electrons": -0.711, "holes": -0.324}}, "alignment_as_calculated": "of type I, with both carriers in the second layer, though its smaller barrier is near enough to zero for the method's error to change the type", "fields_along_0001_in_the_superlattices_layers_MV_per_cm": [3.8, -3.7], "first_layer": {"material": "In0.0625Al0.9375N", "cell": "one special quasirandom structure of 32 atoms", "unstrained_a_by_Vegards_law_A": 3.129, "mean_strain_in_plane_percent": 1.69, "strain_along_growth_axis_percent": -0.89, "mean_tensile_stress_in_plane_GPa": 7.5, "mean_bond_lengths_A": {"Al–N": 1.911, "In–N": 2.098}, "band_gap_eV": {"HSE06": 4.718, "HSE06 with spin–orbit coupling": 4.718}, "HSE06_valleys_above_conduction_edge_eV": {"Γ": [0.0], "U": [1.27, 1.27, 1.27], "K": [1.58], "M": [1.94, 1.94, 1.94]}, "r2SCAN_splitting_of_top_two_valence_bands_by_strain_and_the_cells_low_symmetry_eV": 0.14, "structure_before_relaxing": {"cell_A": [[6.364, 0.0, 0.0], [-3.182, 5.511, 0.0], [0.0, 0.0, 9.933]], "symbols": ["In", "N", "Al", "N", "Al", "N", "Al", "N", "Al", "N", "Al", "N", "Al", "N", "Al", "N", "Al", "N", "Al", "N", "Al", "N", "Al", "N", "Al", "N", "Al", "N", "Al", "N", "Al", "N"], "positions_A": [[0.0, 1.837, 1.242], [0.0, 1.837, 3.104], [1.591, 0.919, 3.725], [1.591, 0.919, 0.621], [0.0, 1.837, 6.208], [0.0, 1.837, 8.071], [1.591, 0.919, 8.692], [1.591, 0.919, 5.588], [-1.591, 4.593, 1.242], [-1.591, 4.593, 3.104], [0.0, 3.674, 3.725], [0.0, 3.674, 0.621], [-1.591, 4.593, 6.208], [-1.591, 4.593, 8.071], [0.0, 3.674, 8.692], [0.0, 3.674, 5.588], [3.182, 1.837, 1.242], [3.182, 1.837, 3.104], [4.773, 0.919, 3.725], [4.773, 0.919, 0.621], [3.182, 1.837, 6.208], [3.182, 1.837, 8.071], [4.773, 0.919, 8.692], [4.773, 0.919, 5.588], [1.591, 4.593, 1.242], [1.591, 4.593, 3.104], [3.182, 3.674, 3.725], [3.182, 3.674, 0.621], [1.591, 4.593, 6.208], [1.591, 4.593, 8.071], [3.182, 3.674, 8.692], [3.182, 3.674, 5.588]]}, "structure_after_relaxing": {"cell_A": [[6.364, 0.0, 0.0], [-3.182, 5.511, 0.0], [0.0, 0.0, 9.945]], "symbols": ["In", "N", "Al", "N", "Al", "N", "Al", "N", "Al", "N", "Al", "N", "Al", "N", "Al", "N", "Al", "N", "Al", "N", "Al", "N", "Al", "N", "Al", "N", "Al", "N", "Al", "N", "Al", "N"], "positions_A": [[-0.0, 1.837, 1.216], [-0.0, 1.837, 3.35], [1.608, 0.909, 3.757], [1.719, 0.845, 0.572], [-0.0, 1.837, 6.182], [-0.0, 1.837, 8.109], [1.61, 0.907, 8.631], [1.604, 0.911, 5.653], [-1.579, 4.6, 1.208], [-1.586, 4.596, 3.134], [-0.0, 3.694, 3.757], [0.0, 3.822, 0.572], [-1.6, 4.588, 6.194], [-1.604, 4.585, 8.084], [0.0, 3.697, 8.631], [-0.0, 3.689, 5.653], [3.182, 1.823, 1.208], [3.182, 1.831, 3.134], [4.756, 0.909, 3.757], [4.645, 0.845, 0.572], [3.182, 1.847, 6.194], [3.182, 1.853, 8.084], [4.754, 0.907, 8.631], [4.76, 0.911, 5.653], [1.579, 4.6, 1.208], [1.586, 4.596, 3.134], [3.182, 3.674, 3.692], [3.182, 3.674, 0.655], [1.6, 4.588, 6.194], [1.604, 4.585, 8.084], [3.182, 3.674, 8.674], [3.182, 3.674, 5.6]]}}, "second_layer": {"material": "Al0.25Ga0.75N", "cell": "one special quasirandom structure of 32 atoms", "unstrained_a_by_Vegards_law_A": 3.162, "mean_strain_in_plane_percent": 0.63, "strain_along_growth_axis_percent": -0.18, "mean_tensile_stress_in_plane_GPa": 3.1, "mean_bond_lengths_A": {"Al–N": 1.901, "Ga–N": 1.952}, "band_gap_eV": {"HSE06": 3.684, "HSE06 with spin–orbit coupling": 3.683}, "HSE06_valleys_above_conduction_edge_eV": {"Γ": [0.0], "U": [1.89, 1.89, 1.88], "K": [2.65], "M": [2.69, 2.66, 2.66]}, "r2SCAN_splitting_of_top_two_valence_bands_by_strain_and_the_cells_low_symmetry_eV": 0.035, "structure_before_relaxing": {"cell_A": [[6.364, 0.0, 0.0], [-3.182, 5.511, 0.0], [0.0, 0.0, 10.217]], "symbols": ["Al", "N", "Ga", "N", "Ga", "N", "Ga", "N", "Ga", "N", "Al", "N", "Ga", "N", "Ga", "N", "Ga", "N", "Ga", "N", "Al", "N", "Ga", "N", "Ga", "N", "Ga", "N", "Al", "N", "Ga", "N"], "positions_A": [[0.0, 1.837, 1.277], [0.0, 1.837, 3.193], [1.591, 0.919, 3.831], [1.591, 0.919, 0.639], [0.0, 1.837, 6.386], [0.0, 1.837, 8.302], [1.591, 0.919, 8.94], [1.591, 0.919, 5.747], [-1.591, 4.593, 1.277], [-1.591, 4.593, 3.193], [0.0, 3.674, 3.831], [0.0, 3.674, 0.639], [-1.591, 4.593, 6.386], [-1.591, 4.593, 8.302], [0.0, 3.674, 8.94], [0.0, 3.674, 5.747], [3.182, 1.837, 1.277], [3.182, 1.837, 3.193], [4.773, 0.919, 3.831], [4.773, 0.919, 0.639], [3.182, 1.837, 6.386], [3.182, 1.837, 8.302], [4.773, 0.919, 8.94], [4.773, 0.919, 5.747], [1.591, 4.593, 1.277], [1.591, 4.593, 3.193], [3.182, 3.674, 3.831], [3.182, 3.674, 0.639], [1.591, 4.593, 6.386], [1.591, 4.593, 8.302], [3.182, 3.674, 8.94], [3.182, 3.674, 5.747]]}, "structure_after_relaxing": {"cell_A": [[6.364, 0.0, 0.0], [-3.182, 5.511, 0.0], [0.0, 0.0, 10.238]], "symbols": ["Al", "N", "Ga", "N", "Ga", "N", "Ga", "N", "Ga", "N", "Al", "N", "Ga", "N", "Ga", "N", "Ga", "N", "Ga", "N", "Al", "N", "Ga", "N", "Ga", "N", "Ga", "N", "Al", "N", "Ga", "N"], "positions_A": [[-0.002, 1.839, 1.278], [-0.004, 1.877, 3.183], [1.586, 0.923, 3.83], [1.555, 0.938, 0.673], [0.0, 1.843, 6.38], [-0.0, 1.839, 8.323], [1.593, 0.923, 8.95], [1.625, 0.94, 5.781], [-1.59, 4.59, 1.278], [-1.56, 4.571, 3.239], [0.001, 3.669, 3.828], [0.002, 3.634, 0.667], [-1.582, 4.59, 6.378], [-1.586, 4.593, 8.329], [0.007, 3.675, 8.951], [0.037, 3.692, 5.725], [3.183, 1.837, 1.269], [3.184, 1.839, 3.212], [4.776, 0.92, 3.839], [4.809, 0.936, 0.664], [3.184, 1.836, 6.385], [3.182, 1.833, 8.281], [4.771, 0.915, 8.94], [4.74, 0.9, 5.8], [1.589, 4.593, 1.28], [1.558, 4.574, 3.233], [3.179, 3.674, 3.85], [3.179, 3.676, 0.641], [1.586, 4.591, 6.372], [1.585, 4.593, 8.271], [3.175, 3.673, 8.927], [3.148, 3.654, 5.81]]}}, "superlattice_before_relaxing": {"cell_A": [[6.364, 0.0, 0.0], [-3.182, 5.511, 0.0], [0.0, 0.0, 30.274]], "symbols": ["In", "N", "Al", "N", "Al", "N", "Al", "N", "Al", "N", "Al", "N", "Al", "N", "Al", "N", "Al", "N", "Al", "N", "Al", "N", "Al", "N", "Al", "N", "Al", "N", "Al", "N", "Al", "N", "In", "N", "Al", "N", "Al", "N", "Al", "N", "Al", "N", "Al", "N", "Al", "N", "Al", "N", "Al", "N", "Ga", "N", "Ga", "N", "Ga", "N", "Ga", "N", "Al", "N", "Ga", "N", "Ga", "N", "Ga", "N", "Ga", "N", "Al", "N", "Ga", "N", "Ga", "N", "Ga", "N", "Al", "N", "Ga", "N", "Al", "N", "Ga", "N", "Ga", "N", "Al", "N", "Ga", "N", "Ga", "N", "Ga", "N", "Ga", "N"], "positions_A": [[-0.0, 1.837, 1.216], [-0.0, 1.837, 3.35], [1.608, 0.909, 3.757], [1.719, 0.845, 0.572], [-0.0, 1.837, 6.182], [-0.0, 1.837, 8.109], [1.61, 0.907, 8.631], [1.604, 0.911, 5.653], [-1.579, 4.6, 1.208], [-1.586, 4.596, 3.134], [-0.0, 3.694, 3.757], [-0.0, 3.822, 0.572], [-1.6, 4.588, 6.194], [-1.604, 4.585, 8.084], [-0.0, 3.697, 8.631], [-0.0, 3.689, 5.653], [3.182, 1.823, 1.208], [3.182, 1.831, 3.134], [4.756, 0.909, 3.757], [4.645, 0.845, 0.572], [3.182, 1.847, 6.194], [3.182, 1.853, 8.084], [4.754, 0.907, 8.631], [4.76, 0.911, 5.653], [1.579, 4.6, 1.208], [1.586, 4.596, 3.134], [3.182, 3.674, 3.692], [3.182, 3.674, 0.655], [1.6, 4.588, 6.194], [1.604, 4.585, 8.084], [3.182, 3.674, 8.674], [3.182, 3.674, 5.6], [-0.0, 1.837, 11.161], [-0.0, 1.837, 13.295], [1.608, 0.909, 13.702], [1.719, 0.845, 10.517], [-1.579, 4.6, 11.153], [-1.586, 4.596, 13.079], [-0.0, 3.694, 13.702], [-0.0, 3.822, 10.517], [3.182, 1.823, 11.153], [3.182, 1.831, 13.079], [4.756, 0.909, 13.702], [4.645, 0.845, 10.517], [1.579, 4.6, 11.153], [1.586, 4.596, 13.079], [3.182, 3.674, 13.637], [3.182, 3.674, 10.6], [-0.002, 1.839, 16.195], [-0.004, 1.877, 18.101], [1.586, 0.923, 18.747], [1.555, 0.938, 15.59], [0.0, 1.843, 21.297], [-0.0, 1.839, 23.24], [1.593, 0.923, 23.868], [1.625, 0.94, 20.698], [-1.59, 4.59, 16.196], [-1.56, 4.571, 18.156], [0.001, 3.669, 18.746], [0.002, 3.634, 15.584], [-1.582, 4.59, 21.296], [-1.586, 4.593, 23.246], [0.007, 3.675, 23.869], [0.037, 3.692, 20.643], [3.183, 1.837, 16.187], [3.184, 1.839, 18.13], [4.776, 0.92, 18.757], [4.809, 0.936, 15.581], [3.184, 1.836, 21.302], [3.182, 1.833, 23.199], [4.771, 0.915, 23.858], [4.74, 0.9, 20.718], [1.589, 4.593, 16.198], [1.558, 4.574, 18.151], [3.179, 3.674, 18.768], [3.179, 3.676, 15.559], [1.586, 4.591, 21.289], [1.585, 4.593, 23.188], [3.175, 3.673, 23.845], [3.148, 3.654, 20.728], [-0.002, 1.839, 26.433], [-0.004, 1.877, 28.339], [1.586, 0.923, 28.985], [1.555, 0.938, 25.828], [-1.59, 4.59, 26.434], [-1.56, 4.571, 28.394], [0.001, 3.669, 28.984], [0.002, 3.634, 25.822], [3.183, 1.837, 26.425], [3.184, 1.839, 28.368], [4.776, 0.92, 28.995], [4.809, 0.936, 25.819], [1.589, 4.593, 26.436], [1.558, 4.574, 28.389], [3.179, 3.674, 29.006], [3.179, 3.676, 25.797]]}, "superlattice_after_relaxing": {"cell_A": [[6.364, 0.0, 0.0], [-3.182, 5.511, 0.0], [0.0, 0.0, 30.274]], "symbols": ["In", "N", "Al", "N", "Al", "N", "Al", "N", "Al", "N", "Al", "N", "Al", "N", "Al", "N", "Al", "N", "Al", "N", "Al", "N", "Al", "N", "Al", "N", "Al", "N", "Al", "N", "Al", "N", "In", "N", "Al", "N", "Al", "N", "Al", "N", "Al", "N", "Al", "N", "Al", "N", "Al", "N", "Al", "N", "Ga", "N", "Ga", "N", "Ga", "N", "Ga", "N", "Al", "N", "Ga", "N", "Ga", "N", "Ga", "N", "Ga", "N", "Al", "N", "Ga", "N", "Ga", "N", "Ga", "N", "Al", "N", "Ga", "N", "Al", "N", "Ga", "N", "Ga", "N", "Al", "N", "Ga", "N", "Ga", "N", "Ga", "N", "Ga", "N"], "positions_A": [[0.0, 1.845, 1.248], [-0.0, 1.836, 3.37], [1.607, 0.906, 3.78], [1.718, 0.845, 0.616], [-0.0, 1.835, 6.204], [-0.0, 1.836, 8.118], [1.611, 0.906, 8.647], [1.603, 0.909, 5.665], [-1.573, 4.595, 1.232], [-1.582, 4.592, 3.15], [-0.0, 3.691, 3.784], [-0.001, 3.821, 0.557], [-1.6, 4.586, 6.214], [-1.606, 4.584, 8.093], [-0.0, 3.696, 8.647], [-0.0, 3.687, 5.668], [3.181, 1.824, 1.244], [3.181, 1.829, 3.156], [4.756, 0.906, 3.78], [4.646, 0.846, 0.617], [3.182, 1.845, 6.212], [3.182, 1.852, 8.092], [4.752, 0.906, 8.648], [4.76, 0.909, 5.665], [1.572, 4.595, 1.232], [1.581, 4.592, 3.15], [3.182, 3.673, 3.715], [3.182, 3.674, 0.702], [1.599, 4.586, 6.214], [1.605, 4.584, 8.093], [3.182, 3.673, 8.692], [3.182, 3.674, 5.612], [0.0, 1.837, 11.167], [0.0, 1.837, 13.284], [1.603, 0.91, 13.709], [1.721, 0.844, 10.522], [-1.578, 4.601, 11.165], [-1.585, 4.597, 13.081], [-0.001, 3.691, 13.705], [-0.0, 3.823, 10.521], [3.182, 1.821, 11.167], [3.181, 1.83, 13.085], [4.76, 0.91, 13.708], [4.643, 0.844, 10.522], [1.577, 4.601, 11.165], [1.585, 4.597, 13.081], [3.182, 3.676, 13.641], [3.182, 3.674, 10.607], [-0.002, 1.841, 16.173], [-0.003, 1.879, 18.091], [1.584, 0.926, 18.734], [1.566, 0.93, 15.598], [0.001, 1.844, 21.278], [0.0, 1.84, 23.225], [1.592, 0.924, 23.844], [1.625, 0.942, 20.69], [-1.593, 4.589, 16.206], [-1.562, 4.571, 18.165], [0.002, 3.668, 18.734], [-0.001, 3.65, 15.59], [-1.58, 4.593, 21.276], [-1.583, 4.595, 23.232], [0.007, 3.674, 23.846], [0.038, 3.692, 20.635], [3.183, 1.843, 16.193], [3.184, 1.844, 18.137], [4.779, 0.923, 18.743], [4.797, 0.931, 15.595], [3.185, 1.836, 21.285], [3.183, 1.832, 23.185], [4.773, 0.916, 23.834], [4.741, 0.901, 20.709], [1.592, 4.591, 16.202], [1.561, 4.573, 18.157], [3.178, 3.676, 18.769], [3.182, 3.679, 15.54], [1.585, 4.593, 21.273], [1.584, 4.595, 23.174], [3.176, 3.674, 23.812], [3.149, 3.655, 20.73], [-0.001, 1.84, 26.418], [-0.001, 1.878, 28.341], [1.604, 0.909, 28.944], [1.553, 0.94, 25.812], [-1.594, 4.589, 26.396], [-1.566, 4.566, 28.353], [-0.001, 3.691, 28.943], [0.003, 3.632, 25.806], [3.183, 1.843, 26.391], [3.182, 1.85, 28.336], [4.759, 0.909, 28.948], [4.811, 0.937, 25.805], [1.593, 4.59, 26.402], [1.566, 4.567, 28.356], [3.182, 3.676, 28.989], [3.179, 3.676, 25.765]]}, "run_times": ["r²SCAN+rVV10 relaxation of a strained layer in VASP, 2 runs (32 atoms): 1,285 to 1,321 s each on 16 vCPUs (AMD EPYC, Intel Xeon).", "r²SCAN and HSE06 levels of a strained layer in VASP, 2 runs (32 atoms): 940 to 2,444 s each on 16 vCPUs (AMD EPYC).", "r²SCAN levels of a strained layer, without and with spin–orbit coupling, in VASP, 2 runs (32 atoms): 474 to 875 s each on 16 vCPUs (AMD EPYC, Intel Xeon).", "r²SCAN relaxation of the superlattice in VASP, 2 runs (96 atoms): 1,001 to 1,489 s each on 60 vCPUs (AMD EPYC, Intel Xeon)."]}